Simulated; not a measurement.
{"material": "amorphous Al₆₅Y₃₅ oxide", "family": "amorphous high-κ oxides", "design": {"base": "Al", "second": "Y", "second_percent": 35, "third": null, "third_percent": 0, "fourth": null, "fourth_percent": 0, "nitrogen": 0}, "nominal_atomic_percent": {"Al": 26.0, "O": 60.0, "Y": 14.0}, "method": "The learned potential PET-MAD-S 1.6 cooled 6 melts of about 100 atoms (starting temperature 3400 to 4100 K) at 76 to 91 K/ps, with its pressure corrected to DFT's, to 45% of their starting temperature, and then to 300 K in a few ps. r²SCAN+rVV10 then relaxed each glass's atoms and volume at 0 K. Springs kept the hot anions from pairing. So fast a quench leaves more disorder than a real glass has, and the composition may really crystallise or unmix. VASP then calculated the cells in r²SCAN+rVV10 at one k-point, without spin. A cell counts as relaxed if no force is over 0.15 eV/Å. A learned potential proposes how the ions follow a strain or a field, and directions in which it slides are pinned. That can leave one cell's modulus a fifth too high. The moduli are Voigt's averages, an upper bound. Neighbours are counted within 1.32 times the cation's usual distance to its three nearest anions, and their means are over the cations. The mean bond length averages each kind of bond's median. The formation energy is from the elements' crystals and molecules, whose runs had their own cutoff and k-meshes, with no correction. The electrons' responses are plain r²SCAN's. The spectrum is of independent electrons on a finer mesh, with the empty bands raised by HSE06's shift. Tauc's line is fitted where α is 30,000 to 200,000 per cm, and no gap is given where it ends well below the cells' lowest transitions. The index is at 633 nm, from ε∞ in a finite field, with that spectrum's dispersion.", "check_against_measurements": {"summary": "Against measurements on dense films and bulk glasses of oxides and oxynitrides, this method's mean error, and its root-mean-square error in a change, were: density 1% low and 5% (45 cases); Young's modulus 18% low and 21% (29 cases); index 1% high and 3% (34 cases); dielectric constant κ 3% low and 37% (76 cases); Tauc gap 13% low and 23% (31 cases, and 1 with no value). Over amorphous materials of all sorts, they were 1% high and 2% for 50 bond lengths, and 1% high and 13% for 53 coordination numbers. No formation energy or thermal conductivity was compared.", "properties": {"density": {"bar": "met", "least_change_taken_as_resolved": "12%"}, "Young's modulus": {"bar": "missed, with an error in a change of 21% (23% among films), against a bar of 11% and 64% for predicting no change", "least_change_taken_as_resolved": "26%"}, "refractive index": {"bar": "missed, with an error in a change of 4.1% among films, against a bar of 3.5% and 19% for predicting no change", "least_change_taken_as_resolved": "7%"}, "dielectric constant κ": {"bar": "missed, with an error in a change of 37% (45% among films), against a bar of 15% and 90% for predicting no change", "least_change_taken_as_resolved": "57%"}, "Tauc gap": {"bar": "missed, with an error in a change of 23%, against a bar of 9% and 39% for predicting no change", "least_change_taken_as_resolved": "26%"}, "mean bond length": {"bar": "missed, with an error in a change of 2.7% among films, against a bar of 2% and 22% for predicting no change", "least_change_taken_as_resolved": "4%"}, "mean coordination number": {"bar": "missed, with an error in a change of 13% (15% among films), against a bar of 10% and 69% for predicting no change", "least_change_taken_as_resolved": "17%"}}}, "density_g_per_cm3": {"mean": 3.94, "standard_error": 0.016, "cells": 6}, "youngs_modulus_gpa": {"mean": 122.893, "standard_error": 2.136, "cells": 6}, "refractive_index": {"mean": 1.787, "standard_error": 0.003, "cells": 4}, "static_dielectric_constant": {"mean": 12.131, "standard_error": 0.332, "cells": 4}, "tauc_gap_ev": {"mean": 5.756, "standard_error": 0.066, "cells": 4}, "mean_coordination": {"mean": 5.117, "standard_error": 0.065, "cells": 6}, "mean_bond_length_angstrom": {"mean": 2.019, "standard_error": 0.006, "cells": 6}, "formation_energy_ev_per_atom": {"mean": -3.456, "standard_error": 0.003, "cells": 6}, "reuss_lower_bound_on_youngs_modulus_gpa": 114.502, "neighbours": {"Al": {"O": {"number": 4.378, "median_distance_angstrom": 1.787}}, "O": {"Al": {"number": 1.897, "median_distance_angstrom": 1.787}, "Y": {"number": 1.514, "median_distance_angstrom": 2.31}}, "Y": {"O": {"number": 6.488, "median_distance_angstrom": 2.31}}}, "spectrum": {"note": "Near and below the gap it includes the defect states that so fast a quench leaves.", "photon_energy_ev": [4.8, 5.3, 5.8, 6.3, 6.8, 7.3, 7.8, 8.3, 8.8], "epsilon_2": [0.001, 0.007, 0.063, 0.192, 0.413, 0.929, 1.584, 2.328, 2.929]}, "notes_on_the_results": {"remarks": ["HSE06's highest filled and lowest empty levels at Γ, which may be a defect's, lie 4.81, 5.54, 5.23, 5.19 eV apart in the cells. It puts the six levels on each side of the gap 1.14 eV further apart, on average, than r²SCAN does.", "Tauc's line is fitted to the cells' mean r²SCAN spectrum of independent electrons, raised by that much, where α is 30,000 to 200,000 cm⁻¹. α first reaches 10,000 cm⁻¹ at 5.90 eV and 100,000 cm⁻¹ at 7.05 eV.", "The cells' own indices are 1.786, 1.796, 1.783, 1.782, and those cells' mean density is 3.931 g/cm³."]}, "run_times": ["melt and quench on the learned potential PET-MAD-S 1.6 (with VASP's single points, to correct its pressure), 5 runs (100 atoms): 6,286 to 7,058 s each on 4 vCPUs (AMD EPYC).", "r²SCAN+rVV10 relaxation in VASP, 6 runs (100 atoms): 210 to 749 s each on 16 vCPUs (AMD EPYC, Intel Xeon).", "r²SCAN response to a field in VASP, 4 runs (100 atoms): 878 to 1,642 s each on 16 vCPUs (AMD EPYC, Intel Xeon).", "r²SCAN+rVV10 force constants in VASP, 4 runs (100 atoms): 420 to 761 s each on 16 vCPUs (AMD EPYC, Intel Xeon).", "r²SCAN+rVV10 elastic constants in VASP, 6 runs (100 atoms): 852 to 1,061 s each on 16 vCPUs (AMD EPYC).", "HSE06 levels in VASP, 4 runs (100 atoms): 126 to 232 s each on 16 vCPUs (AMD EPYC, Intel Xeon).", "r²SCAN optical spectrum in VASP, 4 runs (100 atoms): 682 to 845 s each on 16 vCPUs (AMD EPYC).", "melt and quench on the learned potential PET-MAD-S 1.6 (100 atoms): 8,279 s on 4 vCPUs (AMD EPYC)."]}